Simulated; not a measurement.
{"formula": "ZnGeAsP", "space_group": "I2_12_12_1", "property": "shifts of the vibrations at Γ with pressure", "method": {"name": "harmonic modes at Γ, from force constants by perturbation theory in r²SCAN, in cells with 2% less and more volume, with the shape and atoms relaxed", "program": "The DFT code, with our own scripts for the modes and their slopes", "known_error": "In our tests on 14 insulators without moments, half of 62 measured slopes, all under 10 cm⁻¹ per GPa, were met within 0.4, and nine in ten within 1.1."}, "notes": ["A Grüneisen parameter is −d ln ν/d ln V, and a slope is that times the frequency over the bulk modulus, both at zero pressure and 0 K.", "In our tests, two codes' Grüneisen parameters differed by up to 0.15 for lines above 170 cm⁻¹, and mostly by up to 0.4 for those from 90 to 150, and none under 90 was compared. For a line near 90 cm⁻¹ that pressure softens fast, they were −5.9 and −4.4.", "Polar modes are taken at their transverse frequencies.", "The remaining notes are on the crystal's structure and ground state.", "The gap in r²SCAN is typically 20 to 30% too narrow, by our tests."], "values": {"highest_mode_slope_cm-1_per_GPa": 6.3, "highest_mode_gruneisen_parameter": 1.34, "least_gruneisen_parameter_of_modes_from_50_cm-1": -0.9, "modes": [{"frequency_cm-1": 87, "symmetry": "B2", "allowed_in": "Raman and infrared", "gruneisen_parameter": -0.9, "slope_cm-1_per_GPa": -1.0, "kinetic_energy_and_motion": "Zn 53%, As 19%, Ge 17%"}, {"frequency_cm-1": 89, "symmetry": "B3", "allowed_in": "Raman and infrared", "gruneisen_parameter": -0.7, "slope_cm-1_per_GPa": -0.8, "kinetic_energy_and_motion": "Zn 54%, As 17%, Ge 16%"}, {"frequency_cm-1": 109, "symmetry": "B1", "allowed_in": "Raman and infrared", "gruneisen_parameter": 0.3, "slope_cm-1_per_GPa": 0.5, "kinetic_energy_and_motion": "Zn 42%, Ge 31%, As 23%"}, {"frequency_cm-1": 113, "symmetry": "A", "allowed_in": "Raman", "gruneisen_parameter": 0.4, "slope_cm-1_per_GPa": 0.5, "kinetic_energy_and_motion": "Zn 55%, As 21%, Ge 20%"}, {"frequency_cm-1": 117, "symmetry": "B2", "allowed_in": "Raman and infrared", "gruneisen_parameter": 0.0, "slope_cm-1_per_GPa": 0.0, "kinetic_energy_and_motion": "As 45%, Ge 34%, Zn 20%"}, {"frequency_cm-1": 137, "symmetry": "B3", "allowed_in": "Raman and infrared", "gruneisen_parameter": 0.2, "slope_cm-1_per_GPa": 0.5, "kinetic_energy_and_motion": "Ge 53%, Zn 28%, P 18%"}, {"frequency_cm-1": 191, "symmetry": "B3", "allowed_in": "Raman and infrared", "gruneisen_parameter": 1.36, "slope_cm-1_per_GPa": 3.4, "kinetic_energy_and_motion": "Zn 67%, Ge 24%"}, {"frequency_cm-1": 197, "symmetry": "B2", "allowed_in": "Raman and infrared", "gruneisen_parameter": 1.51, "slope_cm-1_per_GPa": 3.9, "kinetic_energy_and_motion": "Zn 53%, Ge 44%"}, {"frequency_cm-1": 220, "symmetry": "A", "allowed_in": "Raman", "gruneisen_parameter": 1.28, "slope_cm-1_per_GPa": 3.7, "kinetic_energy_and_motion": "As 59%, Zn 33%"}, {"frequency_cm-1": 226, "symmetry": "B1", "allowed_in": "Raman and infrared", "gruneisen_parameter": 1.38, "slope_cm-1_per_GPa": 4.1, "kinetic_energy_and_motion": "As 75%, Zn 16%"}, {"frequency_cm-1": 238, "symmetry": "B2", "allowed_in": "Raman and infrared", "gruneisen_parameter": 1.7, "slope_cm-1_per_GPa": 5.3, "kinetic_energy_and_motion": "As 58%, Zn 42%"}, {"frequency_cm-1": 243, "symmetry": "A", "allowed_in": "Raman", "gruneisen_parameter": 1.06, "slope_cm-1_per_GPa": 3.4, "kinetic_energy_and_motion": "Ge 66%, As 17%"}, {"frequency_cm-1": 248, "symmetry": "B1", "allowed_in": "Raman and infrared", "gruneisen_parameter": 1.27, "slope_cm-1_per_GPa": 4.1, "kinetic_energy_and_motion": "As 68%, Ge 20%"}, {"frequency_cm-1": 272, "symmetry": "B3", "allowed_in": "Raman and infrared", "gruneisen_parameter": 1.29, "slope_cm-1_per_GPa": 4.6, "kinetic_energy_and_motion": "Ge 52%, As 43%"}, {"frequency_cm-1": 276, "symmetry": "B2", "allowed_in": "Raman and infrared", "gruneisen_parameter": 1.42, "slope_cm-1_per_GPa": 5.1, "kinetic_energy_and_motion": "Ge 51%, As 47%"}, {"frequency_cm-1": 319, "symmetry": "B3", "allowed_in": "Raman and infrared", "gruneisen_parameter": 1.6, "slope_cm-1_per_GPa": 6.6, "kinetic_energy_and_motion": "P 79%, Zn 20%; stretches Zn–P"}, {"frequency_cm-1": 328, "symmetry": "B1", "allowed_in": "Raman and infrared", "gruneisen_parameter": 1.27, "slope_cm-1_per_GPa": 5.4, "kinetic_energy_and_motion": "P 87%; stretches Zn–P"}, {"frequency_cm-1": 350, "symmetry": "A", "allowed_in": "Raman", "gruneisen_parameter": 1.4, "slope_cm-1_per_GPa": 6.4, "kinetic_energy_and_motion": "P 86%; stretches Ge–P and Zn–P"}, {"frequency_cm-1": 350, "symmetry": "B2", "allowed_in": "Raman and infrared", "gruneisen_parameter": 1.41, "slope_cm-1_per_GPa": 6.4, "kinetic_energy_and_motion": "P 71%, Ge 24%; stretches Ge–P and Zn–P"}, {"frequency_cm-1": 359, "symmetry": "B3", "allowed_in": "Raman and infrared", "gruneisen_parameter": 1.43, "slope_cm-1_per_GPa": 6.7, "kinetic_energy_and_motion": "P 75%, Ge 24%; stretches Ge–P"}, {"frequency_cm-1": 361, "symmetry": "B1", "allowed_in": "Raman and infrared", "gruneisen_parameter": 1.34, "slope_cm-1_per_GPa": 6.3, "kinetic_energy_and_motion": "P 83%, Ge 16%; stretches Ge–P"}], "bulk_modulus_GPa": 77, "percent_change_of_axes_for_1_percent_of_volume": {"a": 0.34, "b": 0.33, "c": 0.33}}, "structure": {"cell": {"a": 5.534, "b": 5.574, "c": 10.975}, "sites": [["Zn", "4c", 0, 0.25, 0.1166], ["Ge", "4c", 0, 0.25, 0.6223], ["As", "4a", 0.7533, 0, 0.25], ["P", "4b", 0.25, 0.992, 0]], "relaxed_in": "r²SCAN", "starting_structure": "a calculated one from the Materials Project"}, "ground_state": {"method": "r²SCAN", "program": "dft", "energy_above_hull_meV_per_atom": 7, "magnetic_order": "none"}, "notes_on_the_results": {"notes": ["A separate calculation of its harmonic spectrum, by frozen waves, found no imaginary mode at its own wavevectors."]}, "run_times": {"this_property": ["r²SCAN relaxation in a fixed cell, 6 runs (8 atoms, 245 k-points): from 9 s (3 steps) to 15 s (4 steps) on 16 vCPUs (AMD EPYC), summing to 69 s.", "r²SCAN DFPT Γ-point phonons with their ground state, 3 runs (8 atoms, 128 k-points): 22 to 23 s each on 16 vCPUs (AMD EPYC), summing to 68 s.", "Together these used 37 vCPU-minutes."]}}